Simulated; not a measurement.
{"formula": "MgTi3Ir4", "space_group": "R-3m", "property": "Mössbauer parameters", "of": {"nucleus": "193Ir"}, "method": {"name": "r²SCAN", "program": "dft", "known_error": "These runs use the DFT code's usual PAW data, as the ground state did."}, "notes": ["The hyperfine field rests on the calculated magnetic order, leaves out its orbital and dipolar parts, which can be as large, and isn't given as a value. It has hardly been tested at this nucleus, and may be several times off.", "Spin–orbit coupling is left out, which can move the gradients at and beside Ir. In our tests it moved some heavy elements' by next to nothing, and Bi's in Bi₂Se₃ by over half.", "The gradients are those of the magnetic state, whose order, uneven filling of the orbitals or slight distortion can give a site a gradient or an asymmetry that the structure's symmetry forbids.", "The remaining notes are on the crystal's structure and ground state.", "The magnetic orders were compared without spin–orbit coupling, which is strong on Ir, and can change which is lowest."], "caution": "The crystal's structure or ground state is in some doubt; see the notes after the results.", "structure": {"cell": {"a": 4.386, "c": 21.456}, "sites": [["Mg", "3a", 0, 0, 0], ["Ti", "3b", 0, 0, 0.5], ["Ti", "6c", 0, 0, 0.2528], ["Ir", "6c", 0, 0, 0.1287], ["Ir", "6c", 0, 0, 0.3783]], "relaxed_in": "r²SCAN", "starting_structure": "a calculated one from the Alexandria database"}, "values": {"sites": {"Ir1": {"isomer_shift_mm_per_s": 0.97, "quadrupole_splitting_mm_per_s": 0.15, "Vzz_1e21_V_per_m2": 0.96, "asymmetry": 0, "Vzz_axis": "along c (along its bonds to Mg and Ti)", "contact_hyperfine_field_T": null}, "Ir2": {"isomer_shift_mm_per_s": 1.08, "quadrupole_splitting_mm_per_s": 0.22, "Vzz_1e21_V_per_m2": 1.4, "asymmetry": 0, "Vzz_axis": "along c (towards a neighbouring Ti)", "contact_hyperfine_field_T": null}}, "mean_isomer_shift_mm_per_s": 1.02}, "ground_state": {"method": "r²SCAN", "program": "dft", "energy_above_hull_meV_per_atom": 56, "magnetic_order": "ferromagnetic"}, "notes_on_the_results": {"notes": ["The parameters are for atoms at rest. Velocities are for the γ ray of 73 keV. The splitting has the sign of eQVzz, for the ground level's tabulated quadrupole moment Q of +751 mb (Stone, IAEA, INDC(NDS)-0833, 2021). A site's number counts its element's sites in the structure's order.", "At Ir1 the calculation gives a contact hyperfine field of +50.2 T, counted as positive along the crystal's net spin moment.", "At Ir2 the calculation gives a contact hyperfine field of +84.1 T, counted as positive along the crystal's net spin moment.", "By Löwdin's projections in the DFT code, Ir1's d orbitals hold 8.05 electrons, and dxy + dx²−y² − (dxz + dyz)/2 − dz² is −0.06, with z along the axis of Vzz; Ir2's d orbitals hold 8.16 electrons, and dxy + dx²−y² − (dxz + dyz)/2 − dz² is +0.07, with z along the axis of Vzz. These counts move charge from anions to cations, so they compare only between sites with like neighbours, and to about 0.03 electron. A positive imbalance makes Vzz more positive, but uneven p orbitals, which aren't counted, often outweigh it.", "The isomer shift is against Ir metal, from the density at the nucleus by a straight line that is fitted to the measured shifts of 7 sites. So few sites make the known error itself unsure, and five of them are complex ions, which we calculated in salts of our own choice.", "The remaining notes are on the crystal's structure and ground state.", "DFT often gives a metal weak moments that the real one lacks, so this one's may not be real."]}, "run_times": {"this_property": ["r²SCAN single point with electric field gradients (8 atoms, 4,000 k-points, spin-polarised): 72 s on 16 vCPUs (Intel Xeon).", "r²SCAN single point with electric field gradients on a coarser k-mesh as a check (8 atoms, 1,728 k-points, spin-polarised): 88 s on 4 vCPUs (Intel Xeon).", "r²SCAN single point (8 atoms, 864 k-points, spin-polarised): 25 s on 16 vCPUs (AMD EPYC).", "Together these used 32 vCPU-minutes."]}}